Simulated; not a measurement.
{"formula": "BeH2", "space_group": "Ibam", "property": "lattice thermal conductivity", "of": {"temperature_K": 600}, "method": {"name": "the phonons' Boltzmann equation with three-phonon, four-phonon and isotope scattering, and wave-like tunnelling between branches, on forces from r²SCAN", "program": "Our DFT code, phono3py 4.13 and FourPhonon 1.3, with our own scripts for the force constants", "known_error": "In our tests near 300 K, some in PBEsol, crystals that were too anharmonic for this method or had imaginary modes came out at 0.3 to 4 times the measured value."}, "notes": ["An element's sites are numbered in the order in which the structure lists them.", "Wavevectors q are in the reciprocal axes of the conventional cell.", "The remaining notes are on the crystal's structure and ground state.", "The gap in r²SCAN is typically 20 to 30% too narrow, by our tests."], "caution": "Some of these results are doubtful; see the notes after them.", "structure": {"cell": {"a": 4.102, "b": 8.953, "c": 7.635}, "sites": [["Be", "4a", 0, 0, 0.25], ["Be", "8j", 0.1225, 0.1681, 0], ["H", "8j", 0.2228, 0.8109, 0], ["H", "16k", 0.2252, 0.0883, 0.1518]], "relaxed_in": "r²SCAN", "starting_structure": "a measured one from the Crystallography Open Database"}, "values": {"conductivity_W_per_m_K": null}, "ground_state": {"method": "r²SCAN", "program": "our DFT code", "energy_above_hull_meV_per_atom": 0, "magnetic_order": "none"}, "notes_on_the_results": {"notes": ["The conductivity isn't settled, since in displacements as large as thermal motion's at 600 K the cubic forces are 31.2% of the harmonic ones, and we trust force constants of the lattice at rest only up to 30%. The fitted force constants give no imaginary phonon.", "Its phonons' widths are on average 10.0% of their frequencies, where we trust this perturbation theory only up to 8%. Without four-phonon scattering, whose calculated rates are unsure once they are so high, the mean width would be 5.3%. The solution itself came to 5.76 W/(m K), as a mean over directions. That and the figures below may be far off, and count as no values. In our tests, crystals that were too anharmonic mostly came out at 0.4 to 0.9 times their measured conductivities, but CuI at 4 times. The force constants were fitted to the forces in 78 randomly displaced supercells, with Born charges found by perturbation theory in our DFT code with r²SCAN.", "By direction, the solution came to 4.32 W/(m K) along a, 6.06 along b and 6.91 along c.", "The heat capacity is 3.42 MJ/(m³ K). In displacements as large as classical thermal motion's, the cubic forces are 31% of the harmonic ones. The strongest bonds set that figure, which says little of a loosely held atom. Over all the modes, most of which carry little heat, the phonons' widths are on average 10.0% of their frequencies, and would be 5.3% without four-phonon scattering. Four-phonon collisions make 45% of the scattering of those that carry the heat.", "Half of the heat is carried by phonons below 127 cm⁻¹, and nine tenths below 344, in a spectrum that reaches 2081 and whose widest gap runs from 1413 to 1903. Half is carried by free paths of over 8.9 nm, in modes that hold 1.2% of the heat capacity. Half is carried by phonons that are faster than 5.4 km/s, and half by those that live longer than 1.6 ps. These medians follow whichever modes still carry the heat, so more scattering can raise them.", "By frequency, in steps of 50 cm⁻¹ from zero, the shares of the heat are 5, 29, 24, 15, 6, 5, 5, 4 and 2%, with 3% above 450. By branch, counted from the lowest at each wavevector, the first 6 carry 19, 32, 21, 5, 4 and 1%, and the other 48 together 17%.", "These are the 8 modes with the largest shares of the heat on this mesh of 450 wavevectors, each with its number of equivalent wavevectors, its frequency, speed and lifetime, and their joint share: branch 3 at q = (0, 1/5, 0), ×2, 72 cm⁻¹, 9.5 km/s, 13 ps, 5.0%; branch 2 at q = (0, 1/5, 1/5), ×4, 73 cm⁻¹, 5.9 km/s, 9.7 ps, 2.9%; branch 2 at q = (1/9, 1/5, 0), ×4, 69 cm⁻¹, 5.6 km/s, 10 ps, 2.9%; branch 3 at q = (0, 0, 1/5), ×2, 94 cm⁻¹, 10 km/s, 4.5 ps, 2.5%; branch 2 at q = (1/9, 1/5, 1/5), ×8, 90 cm⁻¹, 5.8 km/s, 4.3 ps, 2.3%; branch 2 at q = (0, 1/5, 0), ×2, 47 cm⁻¹, 6.2 km/s, 12 ps, 1.9%; branch 2 at q = (0, 0, 1/5), ×2, 57 cm⁻¹, 6.6 km/s, 8.2 ps, 1.9%; branch 3 at q = (1/9, 0, 0), ×2, 71 cm⁻¹, 7.5 km/s, 6.1 ps, 1.9%. The modes nearest Γ also stand for the longer waves that the mesh misses, so their shares, and those of the lowest frequencies, depend on the mesh. The four-phonon rates are sampled at random, so the lifetime and share of a mode that is scattered mostly that way can be far off.", "It would be 96% higher without four-phonon scattering, the same with one isotope of each element, and the same by relaxation times, which treat every collision as resisting the flow. The rise without four-phonon scattering is more than those collisions' share suggests, partly since it rests on modes with little other scattering, which are sampled coarsely. Tunnelling between modes gives 17% of it, or 1.0 W/(m K), which is left out of the shares of the heat above. Our own correction for the longest sound waves, which phono3py's mesh samples poorly, gives 11% of the conductivity. In grains of 100 nm, whose walls scatter every phonon, it is 4.95 W/(m K), or 86% as much. That includes 1.0 W/(m K) of tunnelling, which was calculated again with the walls' scattering added to the modes' widths. Of the heat in those grains, tunnelling aside, half is carried below 147 cm⁻¹ and nine tenths below 365, and the lowest three branches carry 68%. With tunnelling, the conductivity within such a grain is 3.74 W/(m K) along a, 4.93 along b and 6.19 along c. Tunnelling isn't calculated again for the mean values without four-phonon scattering and with one isotope of each element, but is held at 1.0 W/(m K).", "By the fitted force constants, the lowest optical mode at Γ is 110 cm⁻¹, with 64% of its kinetic energy on Be (36% on Be2 and 28% on Be1) and 36% on H (18% on H1 and 18% on H2); and the lowest mode of the waves that double the cell, at q = (0, 1/2, 1/2), is 136 cm⁻¹, with 77% of its kinetic energy on Be (54% on Be2 and 22% on Be1) and 23% on H (14% on H2). A mode can be low because its atoms are heavy, so these shares needn't show which atom is held most loosely.", "At 600 K its phonons are strongly damped. Heat then also shifts their frequencies, which is left out, and can change the value by a third or more. Hydrogen's zero-point motion is large, and its effect on the force constants is left out. In our test, r²SCAN gave LiH 1.5 times its measured conductivity, and NaH 3 times a pressed pellet's.", "A separate calculation of its harmonic spectrum, by frozen waves, found no imaginary mode at its own wavevectors.", "The remaining notes are on the crystal's structure and ground state.", "Only estimates put some other structures of this formula higher, so one may still be lower. They rest partly on a stored DFT result in ABINIT's r²SCAN, shifted by a fit to the scale of our DFT code's r²SCAN, and partly on a structure that a learned potential relaxed, and DFT didn't."]}, "run_times": {"this_property": ["Drawing of randomly displaced supercells: 2 s on 4 vCPUs (AMD EPYC).", "Our DFT code, r²SCAN single point, 68 runs: from 3 s (90 atoms, 2×2×2 k-mesh) to 12 s (90 atoms, 3×3×3 k-mesh) on 16 vCPUs, summing to 7.5 min.", "Our DFT code, r²SCAN single point, 14 runs (54 atoms, 12 k-points): 8 to 15 s each on 4 vCPUs (AMD EPYC), summing to 2.4 min.", "Our DFT code, r²SCAN DFPT permittivity and Born charges with their ground state (18 atoms, 81 k-points, further k-points of its own for the field's response): 7 s on 4 vCPUs (AMD EPYC 9R45).", "phono3py and FourPhonon, phonon Boltzmann transport with three-phonon scattering and randomly sampled four-phonon processes, after a fit of force constants to given forces (18 atoms, 450 three-phonon q-points): 2.9 min on 16 vCPUs (AMD EPYC).", "Together these used 3.0 vCPU-hours."]}}